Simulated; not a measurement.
{"formula": "EuGa2Se4", "space_group": "Cccm", "property": "Bader charges", "method": {"name": "r²SCAN+rVV10, with Bader's analysis of the density", "program": "our DFT code", "known_error": "In our tests on over 100 crystals, our DFT code's and VASP's mean charges of an element differed by 0.01 e in the median, and by about 0.3 e at most, in perchlorates, where our DFT code's match a calculation with all the electrons."}, "notes": ["A Bader charge is not an oxidation state: in a salt it's usually smaller, and in an alloy it also counts how the atoms share the space.", "Our own script averages the atoms' charges, and gives any maximum of the density on a bond between two like atoms of a non-metal or metalloid to those atoms.", "The remaining notes are on the crystal's structure and ground state.", "A real form can lie above another if it is made at high pressure or temperature. DFT can also misrank two forms, as r²SCAN puts rutile above anatase, and hcp Co above bcc.", "r²SCAN can make the volume of a compound of divalent Eu 5% too small.", "r²SCAN puts europium's filled 4f states too high, so the real gap may be much wider than r²SCAN's.", "r²SCAN+rVV10 can choose the wrong magnetic order, or give one to a crystal that really has none."], "caution": "The crystal's structure or ground state is in some doubt; see the notes after the results.", "values": {"mean_charges_e": {"Eu": 1.5, "Ga": 1.07, "Se": -0.91}, "mean_basin_volumes_Å3": {"Eu": 21.5, "Ga": 13.6, "Se": 32.6}}, "structure": {"cell": {"a": 6.267, "b": 10.717, "c": 10.775}, "sites": [["Eu", "4a", 0, 0, 0.25], ["Ga", "8l", 0.0014, 0.2615, 0], ["Se", "8k", 0.25, 0.25, 0.1717], ["Se", "8l", 0.2337, 0.9213, 0]], "relaxed_in": "r²SCAN+rVV10", "starting_structure": "a calculated one from the Materials Project"}, "ground_state": {"method": "r²SCAN+rVV10", "program": "our DFT code", "energy_above_hull_meV_per_atom": 7, "magnetic_order": "antiferromagnetic", "kind_of_order_is_decided_in_this_method": false}, "notes_on_the_results": {"notes": ["The remaining notes are on the crystal's structure and ground state.", "The crystal lies 7 meV per atom above another structure of this formula, a measured one (COD 1537039) in space group Fddd.", "The magnetic order is undecided, since the lowest states are too close to rank with confidence."]}, "run_times": {"this_property": ["Our DFT code, r²SCAN+rVV10 single point with Bader charges (28 atoms, 128 k-points, spin-polarised): 1.7 min on 16 vCPUs (AMD EPYC)."]}}